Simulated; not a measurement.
{"step": "SiBr3CH3* → SiBr3* + CH3*", "face": "C54-TiSi₂(111)", "about": "Part of a network of reactions for the thermal atomic layer deposition of TiSi2 on itself. The slab was cut from the crystal at rev-vdW-DF2's lattice (a = 4.805, b = 8.267, c = 8.541 Å), and is 6.9 Å thick, with its lowest 42% of atoms held and Si outermost. In rev-vdW-DF2 it had the lowest surface energy of 26 endings of 9 low-index faces that aren't polar, each in its smallest cell, at chemical potentials midway between those of the film's equilibria with its two neighbouring solids. In rev-vdW-DF2's tests of this slab with Cl, CO and an adatom, a finer k-mesh than the energies' moved an energy of adsorption by up to 0.01 eV (1.1%), a wider cell (where the site was the same) by 0.006 eV (0.5%), and more held layers by 0.04 eV (3.5%), where the percentages are of those energies' mean size. The film is taken to be this form of the crystal, though it may grow in another, or be amorphous.", "method": "Plane-wave PAW DFT in our DFT code. rev-vdW-DF2 made the structures and vibrations, from starts that learned potentials proposed, and r²SCAN+rVV10, optB88-vdW and RPBE are single points on those structures. optB88-vdW is close kin to rev-vdW-DF2, so their agreement shows little, and RPBE has no dispersion, so it binds large fragments too weakly. A star marks what is adsorbed. Each fragment is alone in its cell on a clean face, where a film that grows is crowded and rough. Energies are electronic, with no zero-point energy unless they say so. The slab is Ti24Si48, with its lowest 30 atoms held, in a cell of 1.36 nm² by 25 Å, with a dipole correction. Its k-mesh is 2×2 shifted for structures and 3×3 for energies, which are extrapolated from a Gaussian smearing of 0.2 eV. Each energy had a search for lower electronic states. rev-vdW-DF2's also tested for a magnet, and the other methods have spin only where it found one. Wavenumbers are with the slab held still, so by the reduced mass the stretch of a bond to one of its atoms is too low, by up to about half where that atom is much the lighter. Reactants and products are each at their lowest found, and apart, from runs that aren't among those timed here. For a metal complex that any cycle doses, a whole silane, H2, O2, O3 and N2O, that is only among the forms in which it lands from the gas. Free molecules and solids were relaxed in rev-vdW-DF2 too, in cells and meshes of their own, and each method has one cutoff for them and the slab. Atoms count as bonded within 1.22 times the sum of their covalent radii plus 0.1 Å, and hollows of different stacking aren't told apart.", "search": "The learned potential PET-MAD began 36 scans and 80 guesses with the bonds half made, and refined the lowest, which it also tried at 24 other places. Another learned potential climbed from 32 copies of the lowest tops. DFT tried 2 of the lowest paths, and a lower one may exist. Moves between sites and conformers are taken to be faster than the step. One calculator jumped between all these structures, which is the likely cause of any warning on its trajectory's energy.", "known_errors": ["Against 15 barriers of small molecules on Ru, Rh, Ir and NiAl, derived from measurements (three are those of functionals that match molecular beams, one of them RPBE), the mean absolute error was 0.41 eV (46% of the mean size) in rev-vdW-DF2, 0.50 (55%) in r²SCAN+rVV10, 0.35 (39%) in optB88-vdW and 0.16 (18%) in RPBE. On average rev-vdW-DF2 put the 7 from the gas 0.56 eV (77%) too low, the 5 splittings on the surface 0.29 eV (31%) too low and the 3 recombinations 0.28 eV (22%) too high. In rev-vdW-DF2, 29 differences between them of over 0.2 eV (0.87 on average) were 58% off, and 86% had the right sign. So rev-vdW-DF2 missed our pass mark (0.2 eV and 25%, with differences under 50% off and 85% right in sign). RPBE met it. Trends between faces are barely tested. No measured case had a halogen, a precursor or a large ligand, or was on Mo or a silicide.", "A random 162 steps were searched again on PET-MAD alone, about three times as hard and from another seed. In rev-vdW-DF2 its top was over 0.1 eV lower (about 14% of a typical barrier) in 24, and that much higher in 11. Only 10 of the lower ones were converged saddles that lead to the products, and those were at most 0.5 eV lower.", "As a test of the program alone, VASP made r²SCAN+rVV10 single points on the same structures for 1099 steps of smaller fragments without spin. Its barriers differed from our DFT code's by a mean 0.004 eV (0.6% of their mean size), and by at most 0.03."], "outcome": "The top is a saddle that was converged on DFT's forces, with a negative curvature along its mode. DFT relaxations from its two sides gave the structures before and after it. Those could stop at 0.05 eV/Å, so either may be a shelf and no true minimum.", "top_above_the_reactants_eV": {"rev-vdW-DF2": 1.93, "r²SCAN+rVV10": 2.2, "optB88-vdW": 1.95, "RPBE": 1.82, "range": "0.38 eV, 19% of their mean size (0.27 eV without RPBE)"}, "top_above_the_free_molecule_eV": {"rev-vdW-DF2": 1.46, "r²SCAN+rVV10": 1.72, "optB88-vdW": 1.35, "RPBE": 2.08, "range": "0.73 eV, 44% of their mean size (0.37 eV without RPBE)", "signs": "agree"}, "reaction_energy_eV": {"rev-vdW-DF2": -0.37, "r²SCAN+rVV10": -0.27, "optB88-vdW": -0.24, "RPBE": 0.12, "range": "0.49 eV, 196% of their mean size (0.13 eV without RPBE)", "signs": "differ, but only by RPBE's"}, "rates": {"about": "By transition-state theory, at kT/h over the highest in free energy of the top and the two sides, with no tunnelling, diffusion or count of equivalent paths. Where two fragments meet, a constant is per site, and is to be multiplied by both coverages. The adsorbate's atoms vibrate harmonically on a rigid slab, with imaginary modes and those under 50 cm⁻¹ raised to that, which understates the entropy of what is loosely bound.", "°C": [200, 300, 400], "forward": {"rev-vdW-DF2_zero_point_change_to_the_top_eV": -0.07, "rev-vdW-DF2_prefactor_over_the_top_at_300_°C_per_s": "1.5e+13", "log10_rate_constant_per_s": {"rev-vdW-DF2": [-6.8, -3.2, -0.7], "r²SCAN+rVV10": [-9.6, -5.5, -2.7], "optB88-vdW": [-6.9, -3.4, -0.9], "RPBE": [-5.5, -2.2, 0.1], "range": [4.1, 3.3, 2.8], "range_without_RPBE": [2.8, 2.3, 2.0]}}, "backward": {"rev-vdW-DF2_zero_point_change_to_the_top_eV": -0.02, "rev-vdW-DF2_prefactor_over_the_top_at_300_°C_per_s": "2.8e+13", "log10_rate_constant_per_s": {"rev-vdW-DF2": [-11.0, -6.7, -3.6], "r²SCAN+rVV10": [-12.6, -8.1, -4.8], "optB88-vdW": [-9.8, -5.7, -2.8], "RPBE": [-4.5, -1.4, 0.9], "range": [8.1, 6.7, 5.7], "range_without_RPBE": [2.8, 2.4, 2.0]}}, "from_the_gas": {"about": "Of an ideal gas that is trapped at every collision, and then either leaves or takes this step, on 15 sites a nm².", "collisions_per_site_and_s_at_10_Pa": [4800.0, 4400.0, 4000.0], "log10_chance_per_collision": {"rev-vdW-DF2": [-19.3, -16.4, -14.4], "r²SCAN+rVV10": [-22.0, -18.7, -16.3], "optB88-vdW": [-18.1, -15.5, -13.6], "RPBE": [-25.9, -21.9, -19.0], "range": [7.8, 6.4, 5.4], "range_without_RPBE": [3.9, 3.2, 2.7]}}}, "in_rev-vdW-DF2": {"apart": {"SiBr3CH3*": "no bond to the slab", "SiBr3*": "Si to 1 Si and 1 Ti", "CH3*": "C to 1 Si"}, "along_the_path": {"before": {"eV_against_the_top_on_the_structures_mesh": -1.88, "parting_C1–Si5_Å": 1.85, "bonded": "no bond to the slab"}, "top": {"eV_against_the_top_on_the_structures_mesh": 0.0, "parting_C1–Si5_Å": 2.64, "bonded": "C to 1 Si"}, "after": {"eV_against_the_top_on_the_structures_mesh": -1.9, "parting_C1–Si5_Å": 5.1, "bonded": "C to 1 Si; Si to 1 Si; Br to 1 Ti"}}, "at_the_top": {"bonds_to_the_slab_Å": {"C1–Si(s)": [2.06]}, "own_bonds_Å": {"C1–H2": 1.1, "C1–H3": 1.09, "C1–H4": 1.09, "Si5–Br6": 2.26, "Si5–Br7": 2.28, "Si5–Br8": 2.27}, "bader_charge_e": -0.49, "bader_charges_e": {"C1": -0.54, "H2": 0.04, "H3": 0.06, "H4": 0.06, "Si5": 1.71, "Br6": -0.59, "Br7": -0.61, "Br8": -0.62}, "work_function_eV": {"clean": 4.68, "with_it": 4.97}, "largest_move_of_a_slab_atom_Å": 0.24, "wavenumbers_cm-1": "214i 4 14 16 23 31 49 86 93 118 142 172 233 293 392 414 804 871 896 1319 1358 2924 3069 3113", "structure_Å": "C1 0.00 0.00 2.07; H2 0.74 -0.73 1.71; H3 0.42 0.86 2.59; H4 -0.91 -0.42 2.51; Si5 1.03 -1.57 3.91; Br6 0.81 -1.32 6.15; Br7 3.25 -1.63 3.41; Br8 0.16 -3.59 3.32; Si(s) -0.55 0.51 0.15"}}, "notes": ["SiBr3CH3* is taken as it lands from the gas, with no full bond from its Si to the slab. A form with one may be much lower, and may be the one in which it lands on another face.", "In RPBE the reactant lies above the free molecule at this structure, so that method's rates here mean little."], "run_times": ["a search for a fragment's poses with the learned potential PET-MAD (80 atoms): 573 s on 16 vCPUs (AMD EPYC).", "a search for a step's saddles with the learned potential PET-MAD (80 atoms): 4,754 s on 16 vCPUs (AMD EPYC).", "rev-vdW-DF2 search for a saddle and its ends in our DFT code, with the learned potential PET-MAD choosing the steps, 3 runs (80 atoms): 681 to 3,908 s each on 16 vCPUs (AMD EPYC).", "rev-vdW-DF2 relaxation of a slab in our DFT code (72 atoms): 25 s on 16 vCPUs (AMD EPYC).", "rev-vdW-DF2 single point on a slab in our DFT code, with a search for lower electronic states, 3 runs (72 to 80 atoms): 14 to 343 s each on 16 vCPUs (AMD EPYC).", "r²SCAN+rVV10 single point on a slab in our DFT code, with a search for lower electronic states, 2 runs (72 to 80 atoms): 85 to 95 s each on 16 vCPUs (AMD EPYC).", "optB88-vdW single point on a slab in our DFT code, with a search for lower electronic states, 2 runs (72 to 80 atoms): 27 to 37 s each on 16 vCPUs (AMD EPYC).", "RPBE single point on a slab in our DFT code, with a search for lower electronic states, 2 runs (72 to 80 atoms): 19 to 69 s each on 16 vCPUs (AMD EPYC, Intel Xeon).", "searches for saddles and their ends with a learned potential, and not DFT (80 atoms): 17 s on one shared H100.", "rev-vdW-DF2 relaxation of a held top in our DFT code, with the learned potential PET-MAD choosing the steps (80 atoms): 113 s on 16 vCPUs (AMD EPYC).", "rev-vdW-DF2 force constants of an adsorbate by finite differences in our DFT code, 2 runs (80 atoms): 250 to 412 s each on 16 vCPUs (AMD EPYC)."]}